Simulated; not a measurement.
{"formula": "Ca2Zn2P3", "space_group": "C2/m", "property": "lattice thermal conductivity", "of": {"temperature_K": 600}, "method": {"name": "the phonons' Boltzmann equation with three-phonon, four-phonon and isotope scattering, and wave-like tunnelling between branches, on forces from r²SCAN", "program": "The DFT code, phono3py 4.13 and FourPhonon 1.3, with our own scripts for the force constants", "known_error": "In our test of r²SCAN near 300 K on 7 crystals with such strongly damped phonons, it was typically a factor of 1.4 from the measured value, and mostly too low."}, "notes": ["The crystal is taken as perfectly ordered, and any mixing of its elements on one kind of site, as in a solid solution, would usually lower the conductivity, and greatly if their masses differ widely.", "The conductivity is a mean over directions, for the perfect lattice as it is at 0 K, whether or not that survives to this temperature.", "The force constants were fitted to the forces in 100 randomly displaced supercells, with Born charges found by perturbation theory with r²SCAN.", "The strongest bonds set the cubic forces' share, which says little of a loosely held atom.", "The carriers' medians are weighted by the heat that each mode carries, and that of the free path needn't be the product of the other two. These medians follow whichever modes still carry the heat, so more scattering can raise them.", "Branches are counted from the lowest at each wavevector.", "The phonons' mesh has 450 wavevectors, and a listed mode's share of the heat is that of all its equivalent wavevectors together. The modes nearest Γ also stand for the longer waves that the mesh misses, so their shares, and those of the lowest frequencies, depend on the mesh.", "Tunnelling between branches is in the conductivity, and is left out of the shares of the heat and of the medians.", "An element's sites are numbered in the order in which the structure lists them.", "Wavevectors q are in the reciprocal axes of the conventional cell."], "caution": "Some of these results are doubtful; see the notes after them.", "structure": {"cell": {"a": 15.193, "b": 4.037, "c": 11.211, "beta": 126.17}, "sites": [["Ca", "4i", 0.1105, 0, 0.4558], ["Ca", "4i", 0.2314, 0, 0.8328], ["Zn", "4i", 0.0904, 0, 0.1544], ["Zn", "4i", 0.4582, 0, 0.1863], ["P", "4i", 0.1159, 0, 0.9626], ["P", "4i", 0.3464, 0, 0.6977], ["P", "4i", 0.4259, 0, 0.3814]], "relaxed_in": "r²SCAN", "starting_structure": "a calculated one, made by putting other elements into a structure from the Materials Project or the Crystallography Open Database and relaxing it with the learned potential PET-OMat"}, "values": {"conductivity_W_per_m_K": 1.6, "conductivity_by_axis_W_per_m_K": {"a": 1.2, "b": 2.2, "c": 1.5}, "principal_conductivities_W_per_m_K": [1.1, 1.5, 2.2], "isotopically_pure_conductivity_W_per_m_K": 1.6, "conductivity_in_100_nm_grains_W_per_m_K": 1.4, "conductivity_by_axis_within_one_100_nm_grain_W_per_m_K": {"a": 1.0, "b": 1.9, "c": 1.2}, "frequency_below_which_heat_is_carried_in_100_nm_grains_cm-1": {"50%": 63, "90%": 174}, "percent_of_heat_by_the_lowest_three_branches_in_100_nm_grains": 65, "lattice_thermal_diffusivity_mm2_per_s": 0.79, "isochoric_heat_capacity_MJ_per_m3_K": 2.04, "heat_carriers": {"median_free_path_nm": 15, "median_speed_km_per_s": 3.0, "median_lifetime_ps": 4.4, "percent_of_heat_capacity_that_carries_half_the_heat": 0.56}, "frequency_below_which_heat_is_carried_cm-1": {"50%": 55, "90%": 161}, "percent_of_heat_by_frequency_cm-1": {"0 to 40": 26, "40 to 60": 31, "60 to 80": 13, "80 to 100": 9, "100 to 120": 5, "120 to 140": 3, "140 to 160": 3, "160 to 180": 3, "180 to 200": 2, "over 200": 5}, "percent_of_heat_by_branch": {"1": 19, "2": 25, "3": 27, "4": 3, "5": 4, "6": 2, "7 to 42": 20}, "modes_that_carry_the_most_heat": [{"branch": 3, "at": "q = (0, 0, 1/5)", "equivalent_wavevectors": 2, "frequency_cm-1": 44, "speed_km_per_s": 5.8, "lifetime_ps": 16, "percent_of_heat": 5.7}, {"branch": 3, "at": "q = (0, 1/15, 0)", "equivalent_wavevectors": 2, "frequency_cm-1": 34, "speed_km_per_s": 6.1, "lifetime_ps": 19, "percent_of_heat": 4.9}, {"branch": 3, "at": "q = (1/3, 0, −1/5)", "equivalent_wavevectors": 2, "frequency_cm-1": 46, "speed_km_per_s": 5.8, "lifetime_ps": 8.0, "percent_of_heat": 2.8}, {"branch": 3, "at": "q = (0, 1/15, 1/5)", "equivalent_wavevectors": 4, "frequency_cm-1": 55, "speed_km_per_s": 5.5, "lifetime_ps": 5.1, "percent_of_heat": 2.5}, {"branch": 3, "at": "q = (1/3, 1/15, −1/5)", "equivalent_wavevectors": 4, "frequency_cm-1": 54, "speed_km_per_s": 5.4, "lifetime_ps": 5.0, "percent_of_heat": 2.4}, {"branch": 2, "at": "q = (0, 1/15, 1/5)", "equivalent_wavevectors": 4, "frequency_cm-1": 33, "speed_km_per_s": 3.5, "lifetime_ps": 11, "percent_of_heat": 2.2}, {"branch": 2, "at": "q = (1/3, 1/15, −1/5)", "equivalent_wavevectors": 4, "frequency_cm-1": 35, "speed_km_per_s": 3.7, "lifetime_ps": 9.7, "percent_of_heat": 2.1}, {"branch": 2, "at": "q = (1/3, 0, −1/5)", "equivalent_wavevectors": 2, "frequency_cm-1": 28, "speed_km_per_s": 3.6, "lifetime_ps": 13, "percent_of_heat": 1.7}], "heat_capacity_weighted_anharmonic_linewidth_percent_of_frequency": 4.7, "cubic_forces_at_classical_thermal_displacements_percent_of_harmonic": 30, "four_phonon_percent_of_heat_carrying_phonons_scattering": 12, "tunnelling_percent_of_conductivity": 19}, "ground_state": {"method": "r²SCAN", "program": "dft", "energy_above_hull_meV_per_atom": 14, "magnetic_order": "none"}, "notes_on_the_results": {"notes": ["The direction of the lowest principal value lies 4° from the normal to b and c.", "The conductivity would be 12% higher without four-phonon scattering, and 1% lower in the relaxation-time approximation.", "Our own correction for the longest sound waves, which phono3py's mesh samples poorly, gives 13% of the conductivity.", "The grains' walls are taken to scatter every phonon. The conductivity in grains includes 0.31 W/(m K) of tunnelling, which was calculated again with the walls' scattering added to the modes' widths. The values by axis within one grain include tunnelling.", "Tunnelling isn't calculated again for the mean values without four-phonon scattering and with one isotope of each element, but is held at 0.31 W/(m K).", "By the fitted force constants, the lowest optical mode at Γ is 80 cm⁻¹, moving the atoms mostly along a, with 80% of its kinetic energy on Zn (49% on Zn2 and 31% on Zn1) and 13% on P; and the lowest mode of the waves that double the cell, at q = (0, 0, 1/2), is 50 cm⁻¹, moving the atoms mostly along a, with 68% of its kinetic energy on Zn (43% on Zn1 and 25% on Zn2), 18% on P (10% on P1) and 14% on Ca (13% on Ca2). A mode can be low because its atoms are heavy, so these shares needn't show which atom is held most loosely.", "At 600 K its phonons are strongly damped. Heat then also shifts their frequencies, which is left out, and can change the value by a third or more.", "A separate calculation of its harmonic spectrum, by frozen waves, found no imaginary mode at its own wavevectors.", "The remaining notes are on the crystal's structure and ground state.", "At its size, the gap in r²SCAN is typically 20 to 40% too narrow, by our tests, and can be under half the real one."]}, "run_times": {"this_property": ["Drawing of randomly displaced supercells: 2 s on 4 vCPUs (Intel Xeon).", "r²SCAN single point, 102 runs: from 6 s (42 atoms, 8 k-points) to 32 s (70 atoms, 18 k-points) on 16 vCPUs (AMD EPYC), summing to 23 min.", "r²SCAN single point, 2 runs (56 atoms, 4 k-points): 19 to 23 s each on 4 vCPUs (AMD EPYC).", "r²SCAN DFPT permittivity and Born charges with their ground state (14 atoms, 144 k-points, further k-points of its own for the field's response): 97 s on 16 vCPUs (AMD EPYC).", "phono3py and FourPhonon, phonon Boltzmann transport with three-phonon scattering and randomly sampled four-phonon processes, after a fit of force constants to given forces (14 atoms, 450 three-phonon q-points): 3.8 min on 16 vCPUs (AMD EPYC).", "Together these used 7.5 vCPU-hours."]}}